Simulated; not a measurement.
{"material": "amorphous SiO₂/largely crystalline HfO₂ with an oxide layer of 75% Ga and 25% Sn", "family": "dipole layers between amorphous silica and largely crystalline hafnia", "design": {"dopant": "Ga", "codopant": "Sn", "share": 25}, "added_cations_1e14_per_cm2": {"Ga": 5.44, "Sn": 1.81}, "method": "Learned potentials made this structure. NEP89 quenched the two films, and PET-MAD relaxed them, and then, with every mass set to 25 u, melted the middle of the stack at 5000 K, held it at 3200 K for 4.5 ps, cooled it to 1400 K in 9 ps and then to 100 K, and relaxed it. r²SCAN at 500 eV (PAW, Γ point, dipole correction) then relaxed it for up to 12 steps, towards 0.12 eV/Å. Atoms tagged 0 stayed where the potentials put them, and those tagged 2 moved as one body. The undoped stacks' and crystalline oxides' values were calculated beforehand in the DFT code, with the same PAW files. A threshold shift is the vacuum step of a blank, which is the same stack with a layer of HfO₂, less this stack's.", "check_against_measurements": "This method missed its check: for six elements, differences between mean shifts were 0.32 V off, where 0.25 was allowed and predicting no change gives 0.44. That supports a large change's direction, and not its size. The other quantities are unchecked. No measured shift was compared for Ga. No measured shift was compared for Sn.", "limits": "There is no silicon channel, gate metal or fixed charge, and the layer was put at the interface by hand. The potentials have no explicit long-range electrostatics. PET-MAD's energies favour large dipoles more than r²SCAN's do, so it probably exaggerates differences between layers. The slab's free faces can set its gap. The melt's height is fixed by an assumed volume for each oxide, which the added thickness mostly repeats.", "note": "This is one small glass. Its step scatters from glass to glass by 0.6 to 1.2 V, depending on the layer, so only the mean of many is a prediction. A state's shares are as the DFT code divides it among the atoms, and another division would give other shares.", "zero_of_the_shifts": "The blank only adds HfO₂ to HfO₂, which should shift nothing, yet its vacuum step lies 0.26 ± 0.05 V from that of the stack with no layer, for an unknown cause. So the zero of these shifts is unsure by about that much, and those from the blank were mostly more negative than the measured ones.", "threshold_shift_of_all_cells_V": {"mean": 0.078, "standard_error": 0.067, "cells": 119, "mean_from_the_stack_with_no_layer": 0.344}, "r2SCAN": {"vacuum_step_hafnia_less_silica_eV": -1.524, "slab_gap_eV": 3.745, "highest_filled_state_shares": {"O": 0.95, "Si": 0.0, "Hf": 0.01, "Sn": 0.01, "Ga": 0.02}, "lowest_empty_state_shares": {"O": 0.58, "Si": 0.03, "Hf": 0.07, "Sn": 0.2, "Ga": 0.12}, "threshold_shift_V": -0.136, "largest_force_left_eV_per_angstrom": 0.114, "dopants": {"Ga": {"effective_coordination_number": 3.93, "oxygen_bond_angstrom": 1.852, "share_of_its_oxygens_on_Si": 0.37, "share_of_its_oxygens_on_Hf": 0.47}, "Sn": {"effective_coordination_number": 5.17, "oxygen_bond_angstrom": 2.059, "share_of_its_oxygens_on_Si": 0.2, "share_of_its_oxygens_on_Hf": 0.5}}, "Si_O_Si_bridges": 43, "oxygens_on_one_Si": 10, "O_O_bonds": 0}, "structure_from_the_learned_potentials": {"cell_angstrom": [10.5, 10.5, 29.0], "elements": "O O O O O O Si O O O O Si O Si O O O O O O Si Si O O O Si O O Si Si O O Si O O O Si Si O O O Si O Si O Si O O O O O Si Si Si O O Si Si O Si O Si O Si O O O Si O O O Si O Hf Hf O O Hf O Hf Hf O O Hf O O Hf O O O O O Hf Hf Hf O O O O O O Hf O Hf O O O Hf O Hf O Hf Hf Hf O O Hf O O O O O O Hf O O O O O O O O Hf O O O Hf Hf O O Hf Hf O O O Sn O Ga Ga O Ga O O O Ga O Sn O Ga O O O O Ga O", "tags": "011100101001001010101011100101000010110010110100011001110010010011011101122211221122222221111111222122221222111221111121211112221121122121222111111111111111111111111", "positions_angstrom": [[5.513, 0.102, 5.648], [9.502, 0.616, 9.814], [9.636, 2.892, 14.074], [6.475, 7.119, 10.293], [1.048, 9.253, 6.412], [4.401, 6.578, 8.536], [4.353, 3.536, 9.76], [0.268, 1.223, 5.607], [5.974, 1.746, 13.091], [9.171, 1.807, 7.593], [7.974, 6.078, 5.479], [2.06, 0.742, 11.952], [6.774, 4.021, 6.457], [9.333, 6.546, 8.22], [4.666, 2.272, 10.742], [2.059, 8.61, 8.725], [6.326, 8.382, 13.637], [5.366, 3.629, 8.539], [9.119, 6.552, 9.842], [2.837, 3.448, 9.098], [5.174, 7.64, 9.478], [8.251, 4.642, 6.257], [4.557, 4.848, 10.69], [8.052, 6.811, 12.35], [4.148, 3.619, 12.939], [6.03, 10.327, 8.662], [4.247, 4.987, 6.494], [6.733, 0.222, 10.08], [10.263, 1.562, 8.746], [2.409, 8.514, 10.315], [8.074, 7.434, 7.666], [4.642, 2.486, 6.24], [9.298, 1.867, 5.973], [9.106, 3.44, 5.535], [8.472, 0.574, 12.135], [2.879, 0.58, 6.147], [4.607, 2.149, 12.376], [1.665, 5.982, 11.902], [4.71, 0.629, 8.121], [7.489, 8.835, 5.552], [3.469, 1.016, 12.712], [4.408, 0.924, 6.531], [1.495, 7.361, 11.04], [3.816, 0.405, 16.427], [7.22, 0.104, 7.608], [4.433, 5.083, 12.297], [5.75, 8.758, 8.425], [9.016, 5.047, 7.647], [2.831, 7.26, 6.591], [1.683, 2.117, 11.19], [0.955, 0.435, 13.135], [1.318, 0.357, 6.527], [1.547, 7.996, 7.318], [1.551, 3.345, 10.124], [3.175, 6.059, 12.475], [1.391, 4.753, 10.882], [7.268, 7.373, 6.232], [4.265, 6.544, 6.914], [7.032, 6.268, 15.0], [5.257, 3.793, 6.926], [1.049, 0.831, 8.064], [6.809, 6.854, 13.43], [5.643, 7.14, 6.272], [7.098, 10.354, 5.997], [2.109, 9.964, 10.975], [4.02, 8.238, 10.462], [0.276, 7.023, 7.6], [8.263, 10.473, 10.658], [5.734, 5.808, 12.854], [0.206, 3.002, 9.32], [8.124, 0.929, 5.335], [8.022, 7.326, 10.788], [8.314, 8.577, 15.843], [0.45, 1.93, 23.234], [0.45, 7.185, 23.233], [5.703, 3.084, 23.656], [9.352, 2.129, 19.928], [5.517, 3.492, 17.687], [9.204, 8.335, 23.657], [9.201, 9.77, 22.129], [0.448, 0.789, 19.479], [8.419, 6.626, 17.97], [2.195, 8.333, 23.659], [7.45, 7.187, 23.238], [7.45, 0.681, 21.648], [3.949, 0.681, 21.646], [2.2, 4.519, 22.136], [5.7, 8.334, 23.665], [9.2, 5.893, 23.606], [5.618, 4.576, 19.998], [5.656, 5.642, 17.668], [8.346, 1.424, 17.703], [5.56, 8.666, 18.498], [1.968, 8.676, 18.057], [7.531, 0.683, 19.497], [0.441, 4.521, 18.058], [7.454, 3.407, 21.841], [3.95, 5.932, 21.651], [0.453, 5.924, 21.653], [3.676, 7.639, 18.644], [0.452, 3.398, 21.844], [3.95, 7.183, 23.237], [5.697, 0.643, 23.603], [2.199, 9.768, 22.128], [0.862, 7.684, 19.302], [0.45, 8.648, 21.834], [2.203, 5.891, 23.607], [5.702, 4.524, 22.132], [9.9, 5.849, 15.429], [3.866, 0.964, 19.597], [3.601, 4.316, 17.989], [5.7, 9.772, 22.133], [9.204, 4.522, 22.135], [7.318, 5.711, 19.33], [7.315, 9.687, 18.088], [9.191, 10.119, 20.021], [0.47, 5.853, 19.562], [4.0, 10.167, 17.928], [2.198, 3.08, 23.664], [7.745, 0.494, 15.027], [3.95, 3.406, 21.847], [0.26, 9.933, 17.909], [2.249, 5.098, 20.042], [4.089, 5.808, 19.426], [5.591, 1.904, 18.991], [9.199, 0.64, 23.601], [3.951, 8.655, 21.848], [0.45, 0.674, 21.649], [0.37, 2.032, 17.601], [1.569, 7.393, 16.696], [7.449, 5.933, 21.653], [1.599, 4.264, 15.547], [9.42, 1.007, 13.768], [9.2, 3.082, 23.661], [5.698, 5.892, 23.606], [5.654, 10.065, 20.027], [7.45, 1.937, 23.23], [9.038, 10.191, 16.862], [7.449, 8.655, 21.846], [2.199, 0.638, 23.6], [3.949, 1.933, 23.232], [9.321, 3.241, 18.349], [2.191, 10.07, 19.918], [9.171, 4.869, 19.978], [2.533, 10.074, 15.936], [1.977, 3.278, 17.39], [3.556, 1.967, 16.791], [1.357, 9.655, 14.581], [6.595, 9.233, 15.223], [5.185, 0.219, 15.542], [5.348, 6.43, 16.019], [6.055, 3.079, 15.893], [8.459, 8.873, 10.709], [2.259, 2.086, 19.311], [8.545, 6.753, 16.156], [0.868, 5.575, 13.286], [1.942, 6.392, 15.047], [10.27, 10.381, 15.235], [10.488, 4.389, 14.542], [5.61, 8.219, 16.489], [1.655, 8.042, 13.936], [5.958, 7.191, 19.721], [7.465, 3.946, 18.198], [6.255, 1.659, 14.861], [3.871, 6.01, 15.161]]}, "structure_after_r2SCAN": {"cell_angstrom": [10.5, 10.5, 29.0], "elements": "O O O O O O Si O O O O Si O Si O O O O O O Si Si O O O Si O O Si Si O O Si O O O Si Si O O O Si O Si O Si O O O O O Si Si Si O O Si Si O Si O Si O Si O O O Si O O O Si O Hf Hf O O Hf O Hf Hf O O Hf O O Hf O O O O O Hf Hf Hf O O O O O O Hf O Hf O O O Hf O Hf O Hf Hf Hf O O Hf O O O O O O Hf O O O O O O O O Hf O O O Hf Hf O O Hf Hf O O O Sn O Ga Ga O Ga O O O Ga O Sn O Ga O O O O Ga O", "tags": "011100101001001010101011100101000010110010110100011001110010010011011101122211221122222221111111222122221222111221111121211112221121122121222111111111111111111111111", "positions_angstrom": [[5.513, 0.102, 5.648], [9.509, 0.61, 9.805], [9.66, 3.009, 13.985], [6.481, 7.105, 10.272], [1.048, 9.253, 6.412], [4.401, 6.578, 8.536], [4.348, 3.55, 9.752], [0.268, 1.223, 5.607], [6.022, 1.829, 13.011], [9.171, 1.807, 7.593], [7.974, 6.078, 5.479], [2.098, 0.788, 11.916], [6.774, 4.021, 6.457], [9.333, 6.546, 8.22], [4.662, 2.286, 10.721], [2.059, 8.61, 8.725], [6.296, 8.483, 13.529], [5.366, 3.629, 8.539], [9.128, 6.554, 9.84], [2.837, 3.448, 9.098], [5.179, 7.641, 9.472], [8.251, 4.642, 6.257], [4.55, 4.864, 10.676], [8.046, 6.854, 12.33], [4.152, 3.648, 12.925], [6.03, 10.327, 8.662], [4.247, 4.987, 6.494], [6.728, 0.236, 10.076], [10.263, 1.562, 8.746], [2.434, 8.548, 10.302], [8.074, 7.434, 7.666], [4.642, 2.486, 6.24], [9.298, 1.867, 5.973], [9.106, 3.44, 5.535], [8.474, 0.589, 12.11], [2.879, 0.58, 6.147], [4.621, 2.185, 12.346], [1.646, 6.024, 11.84], [4.71, 0.629, 8.121], [7.489, 8.835, 5.552], [3.494, 1.052, 12.706], [4.408, 0.924, 6.531], [1.5, 7.406, 11.0], [3.805, 0.622, 16.291], [7.22, 0.104, 7.608], [4.421, 5.112, 12.278], [5.75, 8.758, 8.425], [9.016, 5.047, 7.647], [2.831, 7.26, 6.591], [1.718, 2.162, 11.169], [0.957, 0.511, 13.06], [1.318, 0.357, 6.527], [1.547, 7.996, 7.318], [1.543, 3.371, 10.099], [3.142, 6.06, 12.452], [1.374, 4.787, 10.833], [7.268, 7.373, 6.232], [4.265, 6.544, 6.914], [7.009, 6.414, 14.942], [5.257, 3.793, 6.926], [1.049, 0.831, 8.064], [6.774, 6.948, 13.364], [5.643, 7.14, 6.272], [7.098, 10.354, 5.997], [2.167, 10.009, 10.945], [4.036, 8.244, 10.462], [0.276, 7.023, 7.6], [8.259, 10.483, 10.64], [5.714, 5.865, 12.822], [0.195, 3.006, 9.315], [8.124, 0.929, 5.335], [8.024, 7.339, 10.763], [8.284, 8.751, 15.732], [0.437, 2.218, 23.093], [0.438, 7.473, 23.091], [5.69, 3.372, 23.514], [9.349, 2.393, 19.788], [5.524, 3.738, 17.55], [9.191, 8.623, 23.516], [9.188, 10.058, 21.987], [0.434, 1.032, 19.329], [8.443, 6.851, 17.867], [2.182, 8.621, 23.517], [7.437, 7.475, 23.096], [7.437, 0.969, 21.506], [3.937, 0.969, 21.504], [2.188, 4.808, 21.994], [5.688, 8.623, 23.524], [9.188, 6.181, 23.464], [5.606, 4.839, 19.867], [5.66, 5.875, 17.559], [8.36, 1.649, 17.571], [5.538, 8.918, 18.371], [1.95, 8.912, 17.912], [7.512, 0.942, 19.356], [0.46, 4.745, 17.942], [7.441, 3.695, 21.7], [3.937, 6.22, 21.509], [0.44, 6.212, 21.512], [3.661, 7.881, 18.491], [0.439, 3.686, 21.702], [3.937, 7.471, 23.096], [5.684, 0.931, 23.461], [2.186, 10.056, 21.986], [0.85, 7.935, 19.161], [0.437, 8.936, 21.693], [2.19, 6.179, 23.466], [5.689, 4.812, 21.99], [9.857, 5.969, 15.358], [3.856, 1.216, 19.46], [3.601, 4.548, 17.856], [5.687, 10.06, 21.992], [9.191, 4.81, 21.993], [7.313, 5.964, 19.215], [7.296, 9.925, 17.969], [9.17, 10.381, 19.876], [0.452, 6.109, 19.42], [4.001, 10.419, 17.799], [2.185, 3.368, 23.522], [7.765, 0.659, 14.949], [3.938, 3.694, 21.705], [0.252, 10.17, 17.788], [2.235, 5.366, 19.905], [4.073, 6.061, 19.288], [5.575, 2.158, 18.846], [9.186, 0.928, 23.46], [3.938, 8.943, 21.707], [0.437, 0.962, 21.508], [0.37, 2.263, 17.468], [1.528, 7.625, 16.552], [7.436, 6.222, 21.512], [1.591, 4.451, 15.437], [9.454, 1.121, 13.686], [9.188, 3.371, 23.519], [5.686, 6.181, 23.464], [5.636, 10.33, 19.892], [7.438, 2.225, 23.089], [9.004, 10.373, 16.766], [7.437, 8.943, 21.705], [2.186, 0.926, 23.458], [3.936, 2.221, 23.09], [9.315, 3.486, 18.208], [2.187, 10.333, 19.775], [9.166, 5.118, 19.848], [2.525, 10.268, 15.83], [1.986, 3.496, 17.276], [3.538, 2.188, 16.627], [1.348, 9.752, 14.511], [6.586, 9.404, 15.078], [5.183, 0.42, 15.426], [5.327, 6.655, 15.923], [6.1, 3.278, 15.78], [8.451, 8.884, 10.669], [2.259, 2.348, 19.167], [8.533, 6.94, 16.05], [0.795, 5.717, 13.199], [1.926, 6.54, 14.954], [10.262, 10.479, 15.147], [10.461, 4.534, 14.446], [5.59, 8.442, 16.371], [1.701, 8.171, 13.827], [5.942, 7.447, 19.579], [7.455, 4.181, 18.088], [6.292, 1.838, 14.784], [3.849, 6.18, 15.105]]}, "run_times": ["melt and quench of 2 cells with the learned potential PET-MAD, 64 runs (165 atoms): 4,170 to 7,216 s each on 4 vCPUs (AMD EPYC).", "r²SCAN relaxation, 128 runs (165 atoms): 129 to 1,462 s each on 16 vCPUs (AMD EPYC, Intel Xeon).", "HSE06 single point, 4 runs (165 atoms): 573 to 1,313 s each on 16 vCPUs (AMD EPYC, Intel Xeon)."]}